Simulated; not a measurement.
{"formula": "LiAl3", "space_group": "Pm-3m", "property": "plasma frequency and Fermi velocity", "method": {"name": "r²SCAN", "program": "The DFT code and BoltzTraP2 26.3.1", "known_error": "In our tests on 28 metals, its plasma frequencies missed the measured ones by 13% in the median and were mostly too high, most of all in the magnets Fe and FeSn, at 1.7 and 2.6 times the measured."}, "notes": ["BoltzTraP2 interpolated the bands from 140 irreducible k-points. The sums over the Fermi surface are at 300 K, without spin–orbit coupling. The plasma frequency is Drude's, unscreened. All electrons are taken to have one mean free path λ, which isn't calculated. Correlations that make electrons heavier are left out."], "values": {"plasma_frequency_eV": 8.93, "rms_fermi_velocity_1e5_m_per_s": 12.8, "resistivity_times_mean_free_path_1e-16_ohm_m2": 8.1}, "structure": {"cell": {"a": 4}, "sites": [["Li", "1a", 0, 0, 0], ["Al", "3c", 0, 0.5, 0.5]], "relaxed_in": "r²SCAN", "starting_structure": "a calculated one from the Materials Project"}, "ground_state": {"method": "r²SCAN", "program": "dft", "energy_above_hull_meV_per_atom": 12, "magnetic_order": "none"}, "notes_on_the_results": {"notes": ["On their own k-mesh, these sums have 0.30 states per eV and atom at the Fermi level."]}, "run_times": {"this_property": ["r²SCAN single point with band energies, 3 runs (4 atoms, 686 k-points): from 5 s (bands at 55 k-points) to 9 s (bands at 320 k-points) on 4 vCPUs (AMD EPYC), summing to 21 s.", "BoltzTraP2, band interpolation and Boltzmann transport, 2 runs (4 atoms, 5 bands): 9 s (55 irreducible k-points) and 10 s (140 irreducible k-points) on 4 vCPUs (AMD EPYC).", "Together these used 2.7 vCPU-minutes."]}}